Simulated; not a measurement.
{"step": "Ni(tmeda)Cl2* → Ni(tmeda)Cl* + Cl*", "abbreviations": {"tmeda": "tetramethylethylenediamine, C6H16N2"}, "face": "δ-Ni₂Si(100)", "about": "Part of a network of reactions for the thermal atomic layer deposition of Ni2Si on itself. The slab was cut from the crystal at rev-vdW-DF2's lattice (a = 5.016, b = 3.715, c = 7.040 Å), and is 6.9 Å thick, with its lowest 44% of atoms held and Ni outermost. In rev-vdW-DF2 it had the lowest surface energy, by only 1 to 3%, of 57 endings of 9 low-index faces that aren't polar, each in its smallest cell, at chemical potentials midway between those of the film's equilibria with its two neighbouring solids. In rev-vdW-DF2's tests of this slab with Cl, CO and an adatom, a finer k-mesh than the energies' moved an energy of adsorption by up to 0.007 eV (0.5%), a wider cell (where the site was the same) by 0.009 eV (0.7%), and more held layers by 0.07 eV (5.0%), where the percentages are of those energies' mean size. The film is taken to be this form of the crystal, though it may grow in another, or be amorphous.", "method": "Plane-wave PAW DFT in our DFT code. rev-vdW-DF2 made the structures and vibrations, from starts that learned potentials proposed, and r²SCAN+rVV10, optB88-vdW and RPBE are single points on those structures. optB88-vdW is close kin to rev-vdW-DF2, so their agreement shows little, and RPBE has no dispersion, so it binds large fragments too weakly. A star marks what is adsorbed. Each fragment is alone in its cell on a clean face, where a film that grows is crowded and rough. Energies are electronic, with no zero-point energy unless they say so. The slab is Ni72Si36, with its lowest 48 atoms held, in a cell of 1.57 nm² by 25 Å, with a dipole correction. Its k-mesh is 2×2 shifted for structures and 2×2 shifted for energies, which are extrapolated from a Gaussian smearing of 0.2 eV. Each energy had a search for lower electronic states. rev-vdW-DF2's also tested for a magnet, and the other methods have spin only where it found one. Wavenumbers are with the slab held still, so by the reduced mass the stretch of a bond to one of its atoms is too low, by up to about half where that atom is much the lighter. Reactants and products are each at their lowest found, and apart, from runs that aren't among those timed here. For a metal complex that any cycle doses, a whole silane, H2, O2, O3 and N2O, that is only among the forms in which it lands from the gas. Free molecules and solids were relaxed in rev-vdW-DF2 too, in cells and meshes of their own, and each method has one cutoff for them and the slab. Atoms count as bonded within 1.22 times the sum of their covalent radii plus 0.1 Å, and hollows of different stacking aren't told apart.", "search": "The learned potential PET-MAD began 18 scans and 40 guesses with the bonds half made, and refined the lowest, which it also tried at 24 other places. Another learned potential climbed from 32 copies of the lowest tops. DFT tried 4 of the lowest paths, and a lower one may exist. Moves between sites and conformers are taken to be faster than the step. One calculator jumped between all these structures, which is the likely cause of any warning on its trajectory's energy.", "known_errors": ["Against 15 barriers of small molecules on Ru, Rh, Ir and NiAl, derived from measurements (three are those of functionals that match molecular beams, one of them RPBE), the mean absolute error was 0.41 eV (46% of the mean size) in rev-vdW-DF2, 0.50 (55%) in r²SCAN+rVV10, 0.35 (39%) in optB88-vdW and 0.16 (18%) in RPBE. On average rev-vdW-DF2 put the 7 from the gas 0.56 eV (77%) too low, the 5 splittings on the surface 0.29 eV (31%) too low and the 3 recombinations 0.28 eV (22%) too high. In rev-vdW-DF2, 29 differences between them of over 0.2 eV (0.87 on average) were 58% off, and 86% had the right sign. So rev-vdW-DF2 missed our pass mark (0.2 eV and 25%, with differences under 50% off and 85% right in sign). RPBE met it. Trends between faces are barely tested. No measured case had a halogen, a precursor or a large ligand, or was on Mo or a silicide.", "In all 26 whole reactions that were checked against tabulated enthalpies (of metal halides, carbonyls and RuO₄), all four methods put the way from the gaseous precursor to the film too far uphill, by a mean 1.6 to 1.9 eV a molecule (47% to 57% of the mean size). Their spread doesn't show this error, and how it's shared among the steps is unknown.", "A random 162 steps were searched again on PET-MAD alone, about three times as hard and from another seed. In rev-vdW-DF2 its top was over 0.1 eV lower (about 14% of a typical barrier) in 24, and that much higher in 11. Only 10 of the lower ones were converged saddles that lead to the products, and those were at most 0.5 eV lower.", "As a test of the program alone, VASP made r²SCAN+rVV10 single points on the same structures for 1099 steps of smaller fragments without spin. Its barriers differed from our DFT code's by a mean 0.004 eV (0.6% of their mean size), and by at most 0.03."], "outcome": "The top is a saddle that was converged on DFT's forces, with a negative curvature along its mode. DFT relaxations from its two sides gave the structures before and after it. Those could stop at 0.05 eV/Å, so either may be a shelf and no true minimum.", "top_above_the_reactants_eV": {"rev-vdW-DF2": 0.33, "r²SCAN+rVV10": 0.03, "optB88-vdW": 0.28, "RPBE": 0.26, "range": "0.30 eV, 133% of their mean size (0.30 eV without RPBE)"}, "top_above_the_free_molecule_eV": {"rev-vdW-DF2": -2.26, "r²SCAN+rVV10": -2.29, "optB88-vdW": -2.41, "RPBE": -0.62, "range": "1.79 eV, 94% of their mean size (0.15 eV without RPBE)", "signs": "agree"}, "reaction_energy_eV": {"rev-vdW-DF2": -1.38, "r²SCAN+rVV10": -1.44, "optB88-vdW": -1.18, "RPBE": -0.93, "range": "0.51 eV, 41% of their mean size (0.26 eV without RPBE)", "signs": "agree"}, "rates": {"about": "By transition-state theory, at kT/h over the highest in free energy of the top and the two sides, with no tunnelling, diffusion or count of equivalent paths. Where two fragments meet, a constant is per site, and is to be multiplied by both coverages. The adsorbate's atoms vibrate harmonically on a rigid slab, with imaginary modes and those under 50 cm⁻¹ raised to that, which understates the entropy of what is loosely bound.", "°C": [200, 300, 400], "forward": {"rev-vdW-DF2_zero_point_change_to_the_top_eV": -0.04, "rev-vdW-DF2_prefactor_over_the_top_at_300_°C_per_s": "2.0e+13", "log10_rate_constant_per_s": {"rev-vdW-DF2": [10.1, 10.7, 11.2], "r²SCAN+rVV10": [13.0, 13.1, 13.1], "optB88-vdW": [10.6, 11.1, 11.5], "RPBE": [10.9, 11.3, 11.7], "range": [2.9, 2.4, 1.9], "range_without_RPBE": [2.9, 2.4, 1.9]}}, "backward": {"rev-vdW-DF2_zero_point_change_to_the_top_eV": 0.02, "rev-vdW-DF2_prefactor_over_the_top_at_300_°C_per_s": "1.6e+13", "log10_rate_constant_per_s": {"rev-vdW-DF2": [-5.2, -1.9, 0.3], "r²SCAN+rVV10": [-3.0, -0.2, 1.8], "optB88-vdW": [-2.5, 0.2, 2.2], "RPBE": [0.3, 2.5, 4.1], "range": [5.5, 4.4, 3.8], "range_without_RPBE": [2.7, 2.1, 1.9]}}, "from_the_gas": {"about": "Of an ideal gas that is trapped at every collision, and then either leaves or takes this step, on 15 sites a nm².", "collisions_per_site_and_s_at_10_Pa": [5200.0, 4700.0, 4300.0], "log10_chance_per_collision": {"rev-vdW-DF2": [0.0, 0.0, 0.0], "r²SCAN+rVV10": [0.0, 0.0, 0.0], "optB88-vdW": [0.0, 0.0, 0.0], "RPBE": [0.0, -0.1, -0.3], "range": [0.0, 0.1, 0.3], "range_without_RPBE": [0.0, 0.0, 0.0]}}}, "in_rev-vdW-DF2": {"apart": {"Ni(tmeda)Cl2*": "Cl to 1 Ni (×2)", "Ni(tmeda)Cl*": "Ni to 2 Ni and 2 Si; N to 1 Ni; Cl to 2 Ni", "Cl*": "Cl to 2 Ni"}, "along_the_path": {"before": {"eV_against_the_top_on_the_structures_mesh": -0.31, "parting_Ni1–Cl27_Å": 2.2, "bonded": "Cl to 1 Ni (×2)"}, "top": {"eV_against_the_top_on_the_structures_mesh": 0.0, "parting_Ni1–Cl27_Å": 3.02, "bonded": "Cl to 1 Ni (×2)"}, "after": {"eV_against_the_top_on_the_structures_mesh": -0.53, "parting_Ni1–Cl27_Å": 5.26, "bonded": "Ni to 2 Ni and 1 Si; Cl to 1 Ni (×2)"}}, "at_the_top": {"bonds_to_the_slab_Å": {"Cl26–Ni(s)": [2.2], "Cl27–Ni(s)": [2.18]}, "own_bonds_Å": {"Ni1–N6": 2.17, "C2–N6": 1.48, "N6–C7": 1.48, "N6–C11": 1.48, "C11–C14": 1.51, "Ni1–N17": 2.02, "C14–N17": 1.49, "N17–C18": 1.48, "N17–C22": 1.49, "Ni1–Cl26": 2.2}, "bader_charge_e": -0.24, "bader_charges_e": {"Ni1": 0.65, "C2": 0.31, "N6": -0.93, "C7": 0.28, "C11": 0.31, "C14": 0.3, "N17": -0.94, "C18": 0.28, "C22": 0.28, "Cl26": -0.52, "Cl27": -0.57}, "work_function_eV": {"clean": 4.96, "with_it": 3.92}, "d_band_centre_of_the_bonded_atoms_when_clean_eV": -1.34, "moment_of_the_cell_μB": 1.18, "largest_move_of_a_slab_atom_Å": 0.23, "wavenumbers_cm-1": "45i 41 44 49 53 61 85 95 110 125 164 173 195 202 222 239 249 262 279 285 292 297 310 375 396 431 445 467 486 586 762 789 923 937 982 998 1004 1033 1045 1077 1081 1112 1143 1168 1194 1225 1227 1264 1268 1334 1365 1382 1385 1407 1414 1415 1418 1425 1434 1439 1443 1444 1447 1451 1468 2882 2889 2897 2900 2901 2918 2960 2984 2995 2998 3005 3016 3027 3050 3052 3058", "structure_Å": "Ni1 0.00 0.00 2.36; C2 1.98 -1.32 4.31; H3 1.12 -1.31 5.00; H4 2.92 -1.30 4.88; H5 1.93 -2.23 3.71; N6 1.89 -0.15 3.41; C7 3.00 -0.21 2.44; H8 2.97 0.65 1.76; H9 2.91 -1.13 1.84; H10 3.98 -0.23 2.96; C11 2.00 1.10 4.20; H12 1.53 0.94 5.18; H13 3.06 1.35 4.39; C14 1.31 2.24 3.47; H15 1.33 3.16 4.08; H16 1.82 2.46 2.52; N17 -0.09 1.86 3.15; C18 -0.68 2.92 2.32; H19 -0.06 3.06 1.43; H20 -0.73 3.88 2.88; H21 -1.70 2.62 2.01; C22 -0.90 1.74 4.40; H23 -1.95 1.59 4.11; H24 -0.58 0.88 5.00; H25 -0.80 2.67 5.00; Cl26 -0.39 -2.16 2.24; Cl27 -3.01 0.19 2.23; Ni(s) -0.43 -1.69 0.09; Ni(s) -3.55 0.32 0.12"}}, "notes": ["Ni(tmeda)Cl2* is taken as it lands from the gas, with no full bond from its Ni to the slab. A form with one may be much lower, and may be the one in which it lands on another face.", "Whatever has over nine atoms other than H is in a wider cell than the rest. Each energy is taken against its own cell's clean slab."], "doubts": ["Some of these results are doubtful; see the notes after them."], "notes_on_the_results": {"doubts": ["Each method takes the free molecule at its own lowest spin, with 0 unpaired electrons in rev-vdW-DF2, but 2 in r²SCAN+rVV10 and 2 in RPBE. On the surface they all began from rev-vdW-DF2's spin, so one that favours another may bind it too weakly, by up to several tenths of an eV."]}, "run_times": ["a search for a fragment's poses with the learned potential PET-MAD (135 atoms): 1,835 s on 16 vCPUs (AMD EPYC).", "a search for a step's saddles with the learned potential PET-MAD (135 atoms): 4,224 s on 16 vCPUs (AMD EPYC).", "rev-vdW-DF2 search for a saddle and its ends in our DFT code, with the learned potential PET-MAD choosing the steps, 2 runs (135 atoms): 1,312 to 6,211 s each on 16 vCPUs (AMD EPYC, Intel Xeon).", "rev-vdW-DF2 relaxation of a slab in our DFT code (108 atoms): 70 s on 16 vCPUs (AMD EPYC).", "rev-vdW-DF2 single point on a slab in our DFT code, with a search for lower electronic states, 3 runs (108 to 135 atoms): 65 to 739 s each on 16 vCPUs (AMD EPYC).", "r²SCAN+rVV10 single point on a slab in our DFT code, with a search for lower electronic states, 2 runs (108 to 135 atoms): 272 to 1,380 s each on 16 vCPUs (AMD EPYC).", "optB88-vdW single point on a slab in our DFT code, with a search for lower electronic states, 2 runs (108 to 135 atoms): 76 to 482 s each on 16 vCPUs (AMD EPYC, Intel Xeon).", "RPBE single point on a slab in our DFT code, with a search for lower electronic states, 2 runs (108 to 135 atoms): 70 to 458 s each on 16 vCPUs (AMD EPYC, Intel Xeon).", "searches for saddles and their ends with a learned potential, and not DFT (135 atoms): 27 s on one shared H100.", "rev-vdW-DF2 force constants of an adsorbate by finite differences in our DFT code, 5 runs (135 atoms): 1,415 to 4,140 s each on 16 vCPUs (AMD EPYC, Intel Xeon)."]}